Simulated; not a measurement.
{"formula": "NbVCP", "space_group": "P-6m2", "property": "optical response and colour of a metal", "method": {"name": "r²SCAN", "program": "dft", "known_error": "In our tests on 21 metals, its reflectance near 633 nm missed the measured one by 4 percentage points in the median, but by 19 to 28 in copper, TiN and AuAl₂, and in an earlier test by 38 in VN."}, "notes": ["The spectrum is that of independent particles, without local fields or spin–orbit coupling. The free electrons' damping isn't calculated, but taken as 0.1 eV. The transitions between bands are smeared by 0.1 eV, and their lifetimes, which would smooth peaks and dips, are left out.", "A reflectance is a flat surface's at normal incidence, and the colour is that of its mirror reflection in daylight. They and ε are means over polarisations. The film is free-standing and has that mean ε, and the sunlight is AM1.5G. The sphere is far smaller than the wavelength, and a value for a range is a mean over photon energy.", "The lowest plasmon is taken as the first energy at which ε₁ rises through zero with an ε₂ under 2, or under 5 if that zero is sharp. The strongest peak of energy loss can lie far higher. Over 8 eV ε₁ often grazes zero, so the plasmon can be many eV wide, and another zero could have counted. Its energy hasn't been tested against measurement."], "values": {"unscreened_plasma_energy_of_free_electrons_eV": 4.1, "least_unscreened_plasma_energy_over_polarisations_eV": 4.04, "polarisation_of_plasmon_and_onset": "none, as they are those of the mean ε", "lowest_plasmon_eV": 22.37, "interband_onset_eV": null, "reflectance_percent": {"450 nm": 49, "550 nm": 49, "633 nm": 54, "650 nm": 55}, "permittivity_at_633_nm": {"ε1": 0.43, "ε2": 21}, "interband_ε2": {"0.5 eV": 58, "0.75 eV": 41, "1 eV": 39, "1.25 eV": 35, "1.5 eV": 25, "2 eV": 20, "3 eV": 14, "5 eV": 12}, "colour_CIELAB": {"L*": 76, "a*": 2, "b*": 1, "C*": 3}, "sunlight_absorbed_by_an_opaque_piece_percent": 44, "daylight_through_a_10_nm_film_percent": 24, "width_of_hyperbolic_range_eV": 0.0, "absorption_of_a_small_sphere_in_water_um2_per_um3": {"400 to 700 nm": 13, "700 to 1350 nm": 4.9}, "mean_interband_ε2_from_800_to_2500_nm": 38}, "structure": {"cell": {"a": 3.196, "c": 11.17}, "sites": [["Nb", "2g", 0, 0, 0.3419], ["V", "2h", "1/3", "2/3", 0.1437], ["C", "2i", "2/3", "1/3", 0.233], ["P", "1a", 0, 0, 0], ["P", "1d", "1/3", "2/3", 0.5]], "relaxed_in": "r²SCAN", "starting_structure": "a calculated one from the Open Quantum Materials Database"}, "ground_state": {"method": "r²SCAN", "program": "dft", "energy_above_hull_meV_per_atom": 51, "magnetic_order": "none"}, "notes_on_the_results": {"notes": ["The free electrons' plasma energy is 4.10 eV (4.1 across c and 4.0 along c). The mean ε₁ first rises through zero at 0.88 eV, but with an ε₂ of 41 that is too damped to count as a plasmon. The lowest zero that is sharp, or has little loss, is the plasmon at 22.37 eV.", "Up to 8 eV, the mean ε₂ of the transitions between bands has a local peak of 17 at 4.0 eV. It is already over 1 at 0.3 eV, the lowest energy that is looked at, so no onset is given. A clear window, in which it stays under 1 just above the plasmon, is looked for only where the plasmon lies under 5 eV.", "At 633 nm, by axis, ε is 4.1 + 19i across c and −7.0 + 24i along c. Depending on the polarisation, it reflects 50% across c and 63% along c, a contrast of 13 points.", "The absorption of a small sphere of it in water has no strong, clear peak between 0.5 and 5 eV, but rises to 42 μm² per μm³ by 5 eV. The sphere's plasmon needs ε₁ near −3.5 and a small ε₂.", "From 1.41 eV to 3.64 eV, ε₁ is negative for one polarisation and positive for another, and that is the widest of several such stretches. But to count as hyperbolic it has to be larger in size than ε₂ in both, and no such range is 0.05 eV wide. Within that stretch it comes nearest at 1.81 eV, where ε is 5.7 + 21i across c and −7.9 + 30i along c."]}, "run_times": {"this_property": ["r²SCAN single point with independent-particle optics (8 atoms, 784 k-points, 91 bands, k·p interpolation between the k-points): 96 s on 4 vCPUs (Intel Xeon)."]}}